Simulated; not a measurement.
{"formula": "TiPd8Sb2", "space_group": "C2/m", "property": "relaxed structure and formation energy", "method": {"name": "r²SCAN", "program": "dft", "known_error": "On alloys and other crystals with few anions or none in our tests, it missed measured formation enthalpies by 0.05 eV per atom and volumes by 1.5% on average. Its competing phases and elements may have used any of our builds. Put on one zero, their energies agreed within 0.13 meV per atom in nine of ten, but about one magnetic run in fifty ended in another state."}, "notes": ["A learned potential took the relaxation's first steps, and DFT finished it. No distortion of lower symmetry was looked for, except any that an order of spins or orbitals brings, so the crystal may be unstable against one.", "The values with spin–orbit coupling rest on a further run, with no atom moved. All the others leave it out.", "The hull is built from a list of measured and predicted phases of these elements, in the same method. Most of those were relaxed by a learned potential and then loosely by DFT, which in a few left the potential's cell as it was.", "In our tests the cohesive energies of 22 transition metals missed by 0.4 eV per atom on average, and a compound carries its elements' errors in proportion.", "The states at the Fermi level are averaged over about 0.1 eV.", "A label such as Pd1 counts that element's sites, in the structure's order.", "The formation energy is relative to ω-Ti (lower in r²SCAN than its usual form), fcc Pd (ferromagnetic in r²SCAN, unlike the real metal; the moments lower that metal by about 10 meV per Pd atom) and rhombohedral Sb.", "Our list of phases has no other structure of this formula, so none was compared."], "structure": {"cell": {"a": 14.772, "b": 4.047, "c": 6.431, "beta": 111.11}, "sites": [["Ti", "2a", 0, 0, 0], ["Pd", "4i", 0.088, 0, 0.4466], ["Pd", "4i", 0.1708, 0, 0.9297], ["Pd", "4i", 0.3523, 0, 0.7864], ["Pd", "4i", 0.4657, 0, 0.2439], ["Sb", "4i", 0.3037, 0, 0.3339]], "relaxed_in": "r²SCAN", "before_relaxation": {"source": "a calculated one from the Alexandria database", "space_group": "C2/m", "cell": {"a": 14.769, "b": 4.094, "c": 6.485, "beta": 110.96}, "sites": [["Ti", "2a", 0, 0, 0], ["Pd", "4i", 0.0892, 0, 0.4465], ["Pd", "4i", 0.1714, 0, 0.928], ["Pd", "4i", 0.3519, 0, 0.7884], ["Pd", "4i", 0.4653, 0, 0.2456], ["Sb", "4i", 0.3017, 0, 0.3353]]}}, "values": {"formation_energy_eV_per_atom": -0.483, "energy_above_hull_meV_per_atom": 43, "cohesive_energy_eV_per_atom": 4.35, "band_gap_eV": 0.0, "states_at_fermi_level_per_eV_per_atom": 0.34, "unenhanced_sommerfeld_coefficient_mJ_per_K2_per_mol_of_atoms": 0.8, "density_g_per_cm3": 10.58, "volume_Å3_per_atom": 16.3, "magnetic_order": "none", "formation_energy_with_spin_orbit_eV_per_atom": -0.476, "band_gap_with_spin_orbit_eV": 0.0, "states_at_fermi_level_with_spin_orbit_per_eV_per_atom": 0.34, "dimensions_of_bonding": 3, "is_polar": false, "nearest_neighbours_Å": {"Pd–Sb": 2.63, "Ti–Pd": 2.69}, "neighbours": {"Ti": "12 Pd (2 at 2.69, 6 at 2.72 and 4 at 2.93 Å) [cuboctahedron]", "Pd1": "2 Sb at 2.65 Å, 1 Ti at 2.69 Å and 8 Pd at 2.71 to 3.13 Å", "Pd2": "3 Sb (1 at 2.63 and 2 at 2.75 Å), 1 Ti at 2.72 Å and 8 Pd at 2.79 to 3.13 Å [cuboctahedron]", "Pd3": "3 Sb (1 at 2.73 and 2 at 2.95 Å), 7 Pd at 2.76 to 3.13 Å and 2 Ti at 2.93 Å [distorted cuboctahedron]", "Pd4": "1 Sb at 2.66 Å, 9 Pd at 2.71 to 3.13 Å and 2 Ti at 2.72 Å", "Sb": "9 Pd at 2.63 to 2.95 Å"}, "shortest_distances_of_other_pairs_Å": {"Sb–Sb": 3.69}, "lowest_mixture_of_other_formulas": [{"formula": "Pd8Sb3", "space_group": "R-3c", "share_of_atoms": 0.638, "formation_energy_eV_per_atom": -0.45, "structure_is_from": "the Materials Project"}, {"formula": "TiPd3", "space_group": "P6_3/mmc", "share_of_atoms": 0.34, "formation_energy_eV_per_atom": -0.658, "structure_is_from": "the Materials Project"}, {"formula": "Ti3Pd4Sb4", "space_group": "I-42m", "share_of_atoms": 0.021, "formation_energy_eV_per_atom": -0.656, "structure_is_from": "OQMD"}], "energy_above_that_mixture_meV_per_atom": 43}, "notes_on_the_results": {"notes": ["No lower state came from starting with parallel or opposed spins."]}, "run_times": {"relaxation_and_ground_state": ["The learned potential PET-MAD, first guess at the structure, which DFT may not use (11 atoms): 7 s on 4 vCPUs (AMD EPYC).", "r²SCAN single point, 5 runs (11 atoms): from 18 s (60 k-points, spin-polarised) to 25 s (240 k-points, light settings) on 4 vCPUs (Intel Xeon), summing to 1.8 min.", "r²SCAN single point, 8 runs: from 8 s (11 atoms, 200 k-points, spin-polarised, light settings) to 54 s (22 atoms, 120 k-points, spin-polarised, light settings) on 16 vCPUs (Intel Xeon), summing to 2.9 min.", "r²SCAN relaxation (11 atoms, 243 k-points, 7 steps): 27 s on 16 vCPUs (Intel Xeon).", "r²SCAN single point with band energies (11 atoms, 240 k-points, bands at 366 k-points): 16 s on 16 vCPUs (Intel Xeon).", "r²SCAN single point with density of states (11 atoms, 135 k-points, 1,080-point k-mesh for the density of states): 9 s on 16 vCPUs (Intel Xeon).", "r²SCAN+SOC single point with density of states (11 atoms, 135 k-points, 1,080-point k-mesh for the density of states): 64 s on 16 vCPUs (Intel Xeon).", "Together these used 84 vCPU-minutes."]}}